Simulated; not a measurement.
{"reaction": "YEtCl2 → YCl2 + Et", "what": "Loss of Et from dichloro(ethyl)yttrium as a radical, in the gas", "ligands": {"Et": "ethyl"}, "about": "Each species is calculated as one uncharged molecule in vacuum, in its lowest form found, whatever its form in a real solid, liquid or vapour. Molecules are chosen to fill series, and some have never been made.", "series": ["Loss of Et from MEtCl2 as a radical, in the gas", "Loss of X from YCl2X as a radical, in the gas", "Loss of Et from YEtZ2 as a radical, in the gas"], "method": {"program": "The DFT code, in Gaussian basis sets, with all electrons and scalar relativity (X2C).", "structures": "Shapes, conformers and spins were searched with the learned potential OrbMol-v2. The lowest few of each spin were then relaxed in PBE0-D3(BJ), which also gave the harmonic vibrations. That used x2c-TZVPPall on C and H, and the energies' basis on other atoms.", "energies": "Single points on those structures, each with a search for lower electronic states, in x2c-TZVPPall (quadruple zeta from K on) with added diffuse functions, and with no counterpoise correction. Open shells are unrestricted, and so is a singlet where that lowers it. Each species has the spin that is lowest in ωB97M-V, which is the main method. ωB97M(2) is a double hybrid. Its second-order term can fail badly for a partly filled d shell, above all in the first row.", "CCSD(T)": "On restricted Hartree–Fock orbitals, in x2c-TZVPPall, plus MP2's change on going to x2c-QZVPPall with added diffuse functions. Hf to Hg instead have cc-pwCVTZ-PP and cc-pwCVQZ-PP, with core potentials. The valence is correlated, with any shells just under it, and the rest is frozen. It isn't extrapolated to a complete basis.", "thermal_terms": "An ideal gas at 1 bar, of rigid rotors with PBE0-D3(BJ)'s unscaled harmonic vibrations. The entropy of modes under about 100 cm⁻¹ is damped by Grimme's formula. Only one conformer counts, so entropies and free energies of floppy molecules are rough. All the methods share these terms, and the spin–orbit shift.", "charges_and_bond_orders": "Intrinsic charges and spin populations come from the DFT code's own form of intrinsic atomic orbitals, and bond orders are Wiberg–Mayer indices in similar orbitals.", "spin_orbit_coupling": "Its shift is that of self-consistent two-component PBE0, in a triple-zeta basis with spin–orbit core potentials on heavy atoms. A light degenerate radical has its first-order lowering instead, and a free F, Cl or Br atom has its hydride's shift plus that lowering (an atom's from the DFT code's built-in PBE atom)."}, "check_against_measurements": "This reaction counts as unchecked, as the check had too few cases like it. On 30 measured transition metals' bond enthalpies (nearly all to F, Cl or methyl, and none of them to Zr or Hf), ωB97M-V is off by a mean of 18 kJ/mol (4.8%), and passes the marks that were set beforehand.", "check_of_the_search": "Of 139 random reactions that were searched again, with 2.5 times the effort and other random starts, 0 of 263 species and 2 of 32 saddles came out over 4 kJ/mol lower. The largest fall in a barrier was 41 kJ/mol (13%). The reaction enthalpies moved by a mean of 0.1 kJ/mol (0.04%). That leaves out 1 whose repeat hadn't ended.", "products_less_reactants": {"enthalpy_at_298_K_kJ_per_mol": {"ωB97M-V": 278.5, "PBE0-D3(BJ)": 264.2, "r²SCAN-D4": 256.1, "ωB97M(2)": 268.2, "CCSD(T)": 274.4}, "agreement": "The 5 values agree on its sign. They span 22 kJ/mol, or 8% of ωB97M-V's.", "its_parts_kJ_per_mol": {"ωB97M-V electronic energy": 285.0, "spin–orbit shift": 0.0, "PBE0-D3(BJ) zero-point energy": -8.0, "heating to 298 K": 1.5}, "PBE0-D3(BJ)_entropy_at_298_K_J_per_mol_K": 170, "ωB97M-V_Gibbs_energy_at_1_bar_kJ_per_mol": {"298 K": 228, "500 K": 191, "700 K": 155}, "D3(BJ)_dispersion's_part_of_PBE0's_value_kJ_per_mol": 7.3}, "the_broken_bond_in_PBE0-D3(BJ)": {"ligand": "Et", "distances_Å": {"Y–C": 2.285}, "bond_order": 0.77, "relaxed_force_constant_N_per_m": 170, "ligand's_intrinsic_charge_e": -0.35, "ligand's_Bader_charge_e": -0.57, "electronic_energy_to_part_the_unrelaxed_fragments_kJ_per_mol": 309, "their_relaxation_afterwards_kJ_per_mol": {"the rest": -2, "the ligand": -37}}, "ceilings_on_the_rate": {"method": "A rough ceiling, as no path was searched: the equilibrium constant, times the rate at which the two products would rejoin if every collision of hard spheres 5 Å across did so, and at most kT/h. A barrier to rejoining, a change of spin or the need to line up makes the real rate lower, perhaps by powers of ten. It's the forward rate alone, in the high-pressure limit, so a small molecule at a reactor's pressure can be far slower, and a surface far faster. The rates aren't checked against measurements, and an error of 10 kJ/mol changes one 8-fold at 300 °C. The methods share their entropies, whose error can be tenfold too, and isn't in the spread.", "200 °C": {"log10_of_the_rate_per_s": {"ωB97M-V": -11.7, "PBE0-D3(BJ)": -10.2, "r²SCAN-D4": -9.3, "ωB97M(2)": -10.6, "CCSD(T)": -11.3}, "spread_across_methods_in_powers_of_ten": 2.5, "in_ωB97M-V": {"set_by": "the products' parting", "ΔH_kJ_per_mol": 277, "log10_of_the_prefactor_of_exp(−ΔH/RT)_per_s": 18.8}}, "300 °C": {"log10_of_the_rate_per_s": {"ωB97M-V": -6.4, "PBE0-D3(BJ)": -5.1, "r²SCAN-D4": -4.3, "ωB97M(2)": -5.4, "CCSD(T)": -6.0}, "spread_across_methods_in_powers_of_ten": 2.0, "in_ωB97M-V": {"set_by": "the products' parting", "ΔH_kJ_per_mol": 276, "log10_of_the_prefactor_of_exp(−ΔH/RT)_per_s": 18.8}}, "400 °C": {"log10_of_the_rate_per_s": {"ωB97M-V": -2.6, "PBE0-D3(BJ)": -1.5, "r²SCAN-D4": -0.8, "ωB97M(2)": -1.8, "CCSD(T)": -2.3}, "spread_across_methods_in_powers_of_ten": 1.7, "in_ωB97M-V": {"set_by": "the products' parting", "ΔH_kJ_per_mol": 274, "log10_of_the_prefactor_of_exp(−ΔH/RT)_per_s": 18.7}}}, "species": [{"species": "YEtCl2", "name": "dichloro(ethyl)yttrium", "formula": "C2H5Cl2Y", "spin": "singlet", "starts_relaxed": {"by the learned potential": 24, "by DFT, until clearly higher": 1}, "in_PBE0-D3(BJ)": {"bonds_to_the_centre": [{"ligand": "Et", "count": 1, "distances_Å": {"Y–C": 2.285}, "bond_order": 0.77, "relaxed_force_constant_N_per_m": 170, "ligand's_intrinsic_charge_e": -0.35}, {"ligand": "Cl", "count": 2, "distances_Å": {"Y–Cl": 2.459}, "bond_order": 0.9, "relaxed_force_constant_N_per_m": 175, "ligand's_intrinsic_charge_e": -0.47}], "angles_degrees": {"C–Y–Cl": [115], "Cl–Y–Cl": [128]}, "centre's_charge_e": {"intrinsic": 1.28, "Bader": 2.06}, "dipole_moment_D": 3.23, "highest_filled_level_eV": -6.94, "orbital_gap_eV": 4.86, "zero_point_energy_kJ_per_mol": 168.5, "entropy_at_298_K_J_per_mol_K": 394, "strongest_harmonic_infrared_bands_[cm⁻¹,km/mol]": [[338, 57], [354, 88], [447, 60], [487, 51], [2578, 182]], "atoms_Å": "Y 0.000 0.000 0.000; C -0.230 -1.770 1.998; C -1.347 -1.556 0.992; H 0.169 -2.784 2.018; H 0.715 -1.158 1.812; H -0.488 -1.476 3.016; H -2.263 -1.203 1.466; H -1.560 -2.458 0.418; Cl -0.387 2.322 0.711; Cl 1.234 -0.786 -1.977"}}, {"species": "YCl2", "name": "yttrium dichloride", "formula": "Cl2Y", "spin": "doublet", "⟨S²⟩_in_ωB97M-V": 0.75, "starts_relaxed": {"by the learned potential": 8, "by DFT, until clearly higher": 3}, "in_PBE0-D3(BJ)": {"bonds_to_the_centre": [{"ligand": "Cl", "count": 2, "distances_Å": {"Y–Cl": 2.416}, "bond_order": 1.0, "relaxed_force_constant_N_per_m": 193, "ligand's_intrinsic_charge_e": -0.42}], "angles_degrees": {"Cl–Y–Cl": [125]}, "centre's_charge_e": {"intrinsic": 0.84, "Bader": 1.48}, "centre's_intrinsic_spin_population": 1.0, "dipole_moment_D": 3.05, "highest_filled_level_eV": -5.04, "orbital_gap_eV": 2.55, "zero_point_energy_kJ_per_mol": 4.7, "entropy_at_298_K_J_per_mol_K": 309, "strongest_harmonic_infrared_bands_[cm⁻¹,km/mol]": [[350, 23], [376, 106]], "atoms_Å": "Y 0.000 0.000 0.000; Cl 2.415 -0.073 0.029; Cl -1.364 0.538 -1.920"}}, {"species": "Et", "name": "ethyl radical", "formula": "C2H5", "smiles": "[CH2]C", "spin": "doublet", "⟨S²⟩_in_ωB97M-V": 0.753}], "run_times": ["search over shapes, conformers and spins, with the learned potential OrbMol-v2, 3 runs (3 to 10 atoms): 12 to 31 s each on 4 vCPUs (AMD EPYC, Intel Xeon).", "PBE0-D3(BJ) relaxations and vibrations, in the DFT code, 3 runs (3 to 10 atoms): 20 to 243 s each on 4 vCPUs (AMD EPYC).", "single points in four functionals, with PBE0's charges and bond orders, in the DFT code, 3 runs (3 to 10 atoms): 19 to 148 s each on 4 vCPUs (AMD EPYC).", "PBE0 single points without and with spin–orbit coupling, in the DFT code, 3 runs (3 to 10 atoms): 6 to 21 s each on 4 vCPUs (AMD EPYC).", "CCSD(T) in a triple-zeta basis, and MP2 in a quadruple-zeta one, in the DFT code (10 atoms): 47 s on 16 vCPUs (AMD EPYC).", "CCSD(T) in a triple-zeta basis, and MP2 in a quadruple-zeta one, in the DFT code (3 atoms): 43 s on 8 vCPUs (AMD EPYC).", "CCSD(T) in a triple-zeta basis, and MP2 in a quadruple-zeta one, in the DFT code (7 atoms): 9 s on 4 vCPUs (AMD EPYC).", "PBE0-D3(BJ) single points of the two unrelaxed fragments, in the DFT code (3 atoms): 12 s on 4 vCPUs (AMD EPYC)."]}